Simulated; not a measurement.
{"defect": "a vacancy of O", "place": "2.8 Å into the amorphous SiO₂ from interface 2, Ge(001) under SiO₂", "stack": "SiO₂ on Ge(001)", "series": ["the O vacancy in a stack of SiO₂ on Ge(001), by its depth at interface 2, Ge(001) under SiO₂"], "model": "The clean cell has 201 atoms and is 11.4 × 11.4 Å in the plane. It repeats 17 Å of Ge and 12 Å of amorphous SiO₂, with no vacuum. In the plane the Ge has r²SCAN's lattice constant (a = 5.677 Å). The film is one small, fully bonded network of about 2.2 g/cm³, which stands in for the glass. The channel's atoms with one, two and three bonds to O number 2, 5 and 0 at interface 1, and 2, 6 and 0 at interface 2. The cell is one of 48 networks that were annealed by switching bonds under a model of springs, with four H atoms on chosen sorts of site. The learned potential PET-MAD relaxed the lowest, and r²SCAN chose among eight for a low energy, a clean gap, a small field in the channel and a usual density. The cell was aged until 47 anneals and pushes with PET-MAD proposed nothing that r²SCAN put 0.01 eV lower. r²SCAN then relaxed its atoms and its period. A real interface has many local structures, and this is only one.", "method": "Plane-wave PAW DFT in our DFT code, with waves that fade out about a cutoff of 510 eV and end at 561, the one k-point (¼, ¼, ¼) and 0.01 eV of Gaussian smearing. The meta-GGA r²SCAN and the screened hybrid HSE06 each relaxed all the atoms, at a fixed lattice. The learned potential PET-MAD, which knows no charge, relaxed 48 starts near this site and proposed 15 forms. Rough neutral single points, and then the relaxed states' orbitals, suggested which charges could be stable with the Fermi level between about -1.6 and 2.5 eV on HSE06's scale below. No charge past ±4 was tried, nor past ±2 in a cell that differs from the clean one only by an O atom or an added H. r²SCAN relaxed the likeliest forms, and some that were built by rule, with the charge +2, +1 or 0. In each charge that it held, it also relaxed any new form among the lowest two that another learned potential found from those forms and 32 or more distortions. That search had two rounds, whose starts and forms are counted together, repeats included. The second had more and other distortions, and handed up to twice as many forms to r²SCAN. In the end each charge's Gaussian was moved across the layers from the defect's centre, by its fitted dipole over that charge and by 4 Å at most. The dipole was fitted again there, and that correction is the one used unless it gave a lower energy. The forms were then ranked again. HSE06 relaxed the lowest of them and further starts, with the charge +2, +1 or 0. Each charge's lowest state was then solved again, in every functional, with a free spin and a search for lower electronic states. A charge counts only if it stays at the defect. Its periodic images are removed by this study's own solution of Komsa and Pasquarello's model, with a Gaussian charge and a fitted dipole between layers of calculated permittivity, lined up at the far atoms. As a check, HSE06 relaxed each state again in a cell of twice the area, without that search. A layer's band edges are calculated apart, in the same functional on a k-mesh, and lined up by the potential at its inner atoms. They are the bulk material's, and lack a thin layer's confinement, though a monolayer's are those of the lone sheet. A crystal's have r²SCAN's shift from spin–orbit coupling, which nothing else has, and a glass's lie in the tails of its bands. No energy has vibrations or temperature.", "known_errors": "Against 10 measured levels of dangling bonds at Si and SiC under SiO₂, HSE06 was 0.58 eV off on average (28% of the gap). That failed our check, as it did no better between like cases than predicting no change. On Si its +1/0 levels were on average 0.31 eV too low (28%), and its 0/−1 levels 0.13 eV too high (12%). On SiC those of a C adatom over a second-layer C, which may not be the measured centre, were 2.01 eV too high (62%). Against 46 measured levels of main-group defects in bulk crystals, placed in the middle of such stacks' channels, HSE06 gave a value for 43, and was 0.13 eV off on average (7% of the gap). That missed our marks, but beat predicting no change between like cases. Against 24 measured levels of transition metals placed likewise, HSE06 was 0.18 eV off on average (13% of the gap). That passed our check. Against 9 measured levels in insulators, which are less surely assigned, HSE06 gave a value for 7, and was 0.54 eV off on average (8% of the insulator's calculated gap), mostly too low. That missed our marks, but beat predicting no change between like cases. Against 36 measured valence offsets at insulators, HSE06 was 0.73 eV off on average (36% of their size), mostly too low. That missed our marks, but beat predicting no change between like cases. HSE06's isotropic hyperfine couplings were a median of 22% from 9 measured ones. That missed our marks, but beat predicting no change between like cases. A 4×4 k-mesh moved r²SCAN's formation energies of seven defects by up to 0.03 eV (about 1%) in a stack on Si that is 12 Å wide, and a Si vacancy's by 0.18 eV (about 5%) in one of 11 Å. The search for forms had one round unless the method says two, and it can miss a lower one, above all in a glass. After one round, a harder search put some charge over 0.1 eV lower in r²SCAN in 18 of 70 random defects, by 0.55 eV on average (19% of those formation energies) and up to 1.3. After two, a third round did so in 8 of 50 others, by 0.47 eV on average (23% of those formation energies) and up to 1.0. A state with fewer than two unpaired electrons had our DFT code's light search for lower electronic states, and its standard one lowered none of 180 such states. In 139 defects, VASP's r²SCAN levels on the same structures differed by 0.02 eV on average (0.8% of the first layer's HSE06 gap).", "notes": ["A cell of twice the area moves HSE06's energy of charge +2 by +0.22 eV, so the values aren't converged to better than that.", "The defect may have further levels in its own layer's wider gap, since a charge whose orbital lies in the bands of Ge can't be kept on it here.", "At a level outside the gap of Ge, one of the two charges would in time give its carrier to those bands. It stays at the defect here, since this thin cell's gap is wider or its own atoms hold it."], "conventions": "Edges, levels and orbitals count from each functional's own valence edge of Ge, where that layer comes nearest to the defect. A formation energy has the Fermi level there, and exchanges atoms with O₂ molecules. Atoms keep their numbers in the clean stack. The near atoms' places count from the defect's centre, with z across the layers. Each is at its periodic image nearest that, so a bond may cross the cell's edge. An IAO charge is an atom's charge in our DFT code's intrinsic atomic orbitals. A distortion includes any shift of whole layers against each other, which so small a cell can exaggerate.", "the_site_in_the_clean_stack_in_HSE06": {"atoms": [{"atom": "O178", "bonds_angstrom": ["Si 1.619", "Si 1.623"], "bond_angles_degrees": [123.9], "iao_charge": -0.92}], "distances_between_its_neighbours_angstrom": [2.86]}, "band_edges_eV": {"HSE06": {"Ge": {"valence": 0.0, "conduction": 0.67}, "amorphous SiO₂": {"valence": -3.68, "conduction": 3.79}}, "HISS": {"Ge": {"valence": 0.0, "conduction": 0.93}, "amorphous SiO₂": {"valence": -4.2, "conduction": 4.35}}, "TASK": {"Ge": {"valence": 0.0, "conduction": 0.73}, "amorphous SiO₂": {"valence": -3.32, "conduction": 5.17}}, "r²SCAN": {"Ge": {"valence": 0.0, "conduction": 0.26}, "amorphous SiO₂": {"valence": -3.01, "conduction": 3.36}}, "G₀W₀ from HSE06, in the bulk crystal, on HSE06's scale, with no like correction to the defect's levels": {"known_error": "G₀W₀'s edges aren't shown to be better than the hybrids'.", "Ge": {"valence": -0.51, "conduction": 0.27}}}, "lowest held charges as the Fermi level rises through the gap of Ge": {"HSE06": ["0"], "HISS": ["0"], "TASK": ["0"], "r²SCAN": ["0"]}, "charge_transition_levels": [{"charges": "+2/+1", "eV": {"HSE06": -0.22, "HISS": -0.12, "TASK": -0.45, "r²SCAN": -0.49}, "against Ge": {"under the valence edge": ["HSE06", "HISS", "TASK", "r²SCAN"]}, "in_HSE06": {"both_charges_can_be_the_lowest": false, "mass_weighted_distortion_angstrom_root_u": 4.4, "from the edges of Ge, eV": {"over_valence": -0.22, "under_conduction": 0.89}, "from the edges of amorphous SiO₂, eV": {"over_valence": 3.46, "under_conduction": 4.02}, "eV in a cell of twice the area": -0.42}}, {"charges": "+2/0", "eV": {"HSE06": -1.07, "HISS": -0.95, "TASK": -1.25, "r²SCAN": -1.27}, "against Ge": {"under the valence edge": ["HSE06", "HISS", "TASK", "r²SCAN"]}, "in_HSE06": {"both_charges_can_be_the_lowest": true, "note": "The two charges differ in their bonds, so the distortion and any relaxation energy include that rebonding, which may have a barrier.", "from the edges of Ge, eV": {"over_valence": -1.07, "under_conduction": 1.74}, "from the edges of amorphous SiO₂, eV": {"over_valence": 2.61, "under_conduction": 4.86}, "eV in a cell of twice the area": -1.19}}, {"charges": "+1/0", "eV": {"HSE06": -1.92, "HISS": -1.78, "TASK": -2.04, "r²SCAN": -2.05}, "against Ge": {"under the valence edge": ["HSE06", "HISS", "TASK", "r²SCAN"]}, "in_HSE06": {"both_charges_can_be_the_lowest": false, "note": "The two charges differ in their bonds, so the distortion and any relaxation energy include that rebonding, which may have a barrier.", "from the edges of Ge, eV": {"over_valence": -1.92, "under_conduction": 2.59}, "from the edges of amorphous SiO₂, eV": {"over_valence": 1.76, "under_conduction": 5.71}, "eV in a cell of twice the area": -1.96}}], "U = E(q+1) + E(q−1) − 2E(q), in eV, by q": {"+1": {"HSE06": -1.7, "HISS": -1.66, "TASK": -1.59, "r²SCAN": -1.55}}, "charge_states": [{"charge": "+2", "formation_energy_eV": {"HSE06": 7.55, "HISS": 7.69, "r²SCAN": 8.14}, "in_HSE06": {"net_spin_moment_mu_B": 0, "atoms": [{"atom": "Si122", "bonds_angstrom": {"O148": 1.532, "O156": 1.579, "O186": 1.582}, "bond_angles_degrees": [114.2, 120.7, 124.5], "iao_charge": 1.85, "iao_charge_in_the_clean_stack": 1.81}, {"atom": "Si123", "bonds_angstrom": {"O161": 1.565, "O163": 1.581, "O162": 1.651, "O174": 1.722}, "bond_angles_degrees": [88.1, 109.2, 112.1, 113.5, 115.4, 115.4], "iao_charge": 1.84, "iao_charge_in_the_clean_stack": 1.83}], "distances_across_the_defect_angstrom": {"Si122–Si123": 4.25}, "new_bonds_angstrom": {"Si123–O174": 1.72}, "largest_move_of_a_host_atom_angstrom": {"within 5 Å": 1.25, "beyond": 0.93}, "included_correction_for_periodic_images_eV": 0.49, "near_atoms_angstrom": {"Si122": [0.9, 1.38, 1.09], "O148": [0.82, 0.26, 2.14], "O162": [-1.07, 1.39, -1.6], "O164": [-0.56, -2.39, -0.94], "O186": [2.19, 1.56, 0.2], "O156": [-0.15, 2.55, 0.95], "Si123": [-0.48, 0.43, -2.81], "O161": [1.08, 0.3, -2.75], "O198": [1.96, -1.79, -1.41], "Si113": [0.97, -2.85, -0.69], "O140": [1.37, -2.88, 0.88], "O163": [-1.27, -0.92, -2.99], "Si128": [-1.7, -2.22, -2.08], "Si107": [2.13, -0.97, -2.77], "O184": [-0.63, -1.6, 3.22], "Ge5": [0.43, -0.36, 3.85], "O179": [-3.12, -1.9, -1.42], "O174": [-1.08, 1.59, -3.94]}}, "change of HSE06's formation energy in a cell of twice the area, eV": 0.22, "higher_forms_without_the_electronic_search": {"HSE06": [{"eV_higher": 0.04, "net_spin_moment_mu_B": 0, "new_bonds_angstrom": {"Si122–O183": 1.89, "Si123–O174": 1.73}}], "r²SCAN": [{"eV_higher": 0.09, "net_spin_moment_mu_B": 0, "new_bonds_angstrom": {"Si122–O183": 1.92, "Si123–O174": 1.73}}]}}, {"charge": "+1", "formation_energy_eV": {"HSE06": 7.33, "HISS": 7.58, "r²SCAN": 7.65}, "in_HSE06": {"net_spin_moment_mu_B": 1, "atoms": [{"atom": "Si122", "bonds_angstrom": {"O148": 1.616, "O186": 1.645, "O156": 1.651}, "bond_angles_degrees": [105.6, 106.8, 111.3], "iao_charge": 1.36, "iao_charge_in_the_clean_stack": 1.81}, {"atom": "Si123", "bonds_angstrom": {"O161": 1.564, "O163": 1.583, "O162": 1.641, "O174": 1.739}, "bond_angles_degrees": [87.8, 108.5, 113.8, 114.1, 114.7, 114.9], "iao_charge": 1.84, "iao_charge_in_the_clean_stack": 1.83}], "distances_across_the_defect_angstrom": {"Si122–Si123": 3.93}, "new_bonds_angstrom": {"Si123–O174": 1.74}, "largest_move_of_a_host_atom_angstrom": {"within 5 Å": 1.22, "beyond": 0.9}, "hirshfeld_spins": {"Si122": 0.67}, "hyperfine_couplings_MHz": [{"atom": "Si122", "isotope": "Si-29", "isotropic": -1142.1, "principal_values": [-1259.3, -1083.9, -1083.2]}, {"atom": "O186", "isotope": "O-17", "isotropic": -85.8, "principal_values": [-100.2, -79.2, -78.1]}, {"atom": "O156", "isotope": "O-17", "isotropic": -83.4, "principal_values": [-98.0, -76.5, -75.7]}, {"atom": "O148", "isotope": "O-17", "isotropic": -57.3, "principal_values": [-83.8, -45.0, -43.3]}], "localised_orbitals": [{"eV": -1.28, "spin": "up", "filling": 1.0, "share_on_the_near_atoms": 0.51, "largest_shares": {"Si122": 0.32, "O148": 0.06}}], "included_correction_for_periodic_images_eV": 0.18, "near_atoms_angstrom": {"Si122": [0.75, 1.06, 0.88], "O162": [-1.11, 1.41, -1.62], "O156": [-0.14, 2.45, 0.93], "O186": [2.19, 1.48, 0.19], "O148": [1.09, 0.53, 2.37], "O164": [-0.6, -2.44, -0.94], "Si123": [-0.51, 0.43, -2.79], "O161": [1.05, 0.29, -2.78], "O198": [1.92, -1.83, -1.44], "Si113": [0.94, -2.88, -0.68], "O140": [1.36, -2.87, 0.88], "O163": [-1.3, -0.92, -2.96], "Si128": [-1.73, -2.23, -2.07], "O184": [-0.56, -1.52, 3.18], "Si107": [2.1, -0.98, -2.77], "Ge5": [0.51, -0.27, 3.84], "O179": [-3.16, -1.93, -1.42], "O174": [-1.1, 1.58, -3.96]}}, "change of HSE06's formation energy in a cell of twice the area, eV": 0.03}, {"charge": "0", "formation_energy_eV": {"HSE06": 5.4, "HISS": 5.8, "r²SCAN": 5.6}, "in_HSE06": {"net_spin_moment_mu_B": 0, "atoms": [{"atom": "Si122", "bonds_angstrom": {"O148": 1.608, "O186": 1.637, "O156": 1.65, "Si123": 2.361}, "bond_angles_degrees": [98.3, 102.1, 106.2, 107.0, 109.7, 131.1], "iao_charge": 1.36, "iao_charge_in_the_clean_stack": 1.81}, {"atom": "Si123", "bonds_angstrom": {"O162": 1.619, "O161": 1.625, "O163": 1.626, "Si122": 2.361}, "bond_angles_degrees": [94.3, 104.8, 105.2, 106.9, 108.3, 135.1], "iao_charge": 1.39, "iao_charge_in_the_clean_stack": 1.83}], "distances_across_the_defect_angstrom": {"Si122–Si123": 2.36}, "new_bonds_angstrom": {"Si122–Si123": 2.36}, "largest_move_of_a_host_atom_angstrom": {"within 5 Å": 0.46, "beyond": 0.14}, "localised_orbitals": [{"eV": -2.79, "spin": "both", "filling": 1.0, "share_on_the_near_atoms": 0.45, "largest_shares": {"Si123": 0.12, "Si122": 0.12, "O161": 0.05, "O148": 0.04}}], "included_correction_for_periodic_images_eV": 0.0, "near_atoms_angstrom": {"Si122": [0.72, 1.04, 0.71], "Si123": [-0.17, 0.41, -1.39], "O148": [0.89, 0.22, 2.08], "O163": [-1.15, -0.77, -1.91], "O162": [-0.94, 1.81, -1.63], "O156": [-0.09, 2.45, 1.01], "O161": [1.11, 0.35, -2.39], "O186": [2.22, 1.47, 0.21], "O198": [1.86, -1.93, -1.41], "O164": [-0.57, -3.01, -0.85], "Si113": [1.04, -3.11, -0.68], "Si128": [-1.69, -2.28, -1.78], "Si107": [2.1, -0.9, -2.63], "O140": [1.47, -3.08, 0.89], "O184": [-0.6, -1.63, 3.21], "Ge5": [0.48, -0.33, 3.7], "O179": [-3.16, -2.16, -1.13]}}, "change of HSE06's formation energy in a cell of twice the area, eV": -0.01}], "to_add_to_HSE06's_formation_energies_eV": {"with O from amorphous SiO₂ that is in equilibrium with the element Si": -4.29}, "agreement_of_the_functionals": {"formation_energies_of_one_sign": "3 of 3"}, "run_times": ["r²SCAN relaxation in our DFT code, 18 runs (200 to 201 atoms): 65 to 1,183 s each on 16 vCPUs (AMD EPYC, Intel Xeon, Intel Xeon 6975P-C).", "search of the defect's forms with the learned potential PET-MAD, 2 runs (200 atoms): 162 to 281 s each on 16 vCPUs (AMD EPYC).", "r²SCAN single point with a search for lower states in our DFT code, 4 runs (200 to 201 atoms): 143 to 673 s each on 16 vCPUs (AMD EPYC, Intel Xeon).", "r²SCAN rough single points on the proposed forms in our DFT code, 4 runs (200 atoms): 109 to 421 s each on 16 vCPUs (AMD EPYC, Intel Xeon, Intel Xeon 6975P-C).", "relaxations with a learned potential, and not DFT, 6 runs (200 atoms): 5 to 14 s each on one shared H100.", "HSE06 relaxation in our DFT code, 4 runs (200 to 201 atoms): 300 to 625 s each on 16 vCPUs (AMD EPYC).", "HSE06 single point with a search for lower states in our DFT code (201 atoms): 45 s on one H200.", "HSE06 relaxation in our DFT code (200 atoms): 1,097 s on 32 vCPUs (AMD EPYC 9755).", "HSE06 single point with a search for lower states in our DFT code, 3 runs (200 atoms): 709 to 1,061 s each on 32 vCPUs (AMD EPYC).", "HISS single point with a search for lower states in our DFT code, 3 runs (200 atoms): 744 to 1,309 s each on 32 vCPUs (AMD EPYC, Intel Xeon).", "HISS single point with a search for lower states in our DFT code (201 atoms): 64 s on one H200.", "TASK single point with a search for lower states in our DFT code, 4 runs (200 to 201 atoms): 155 to 740 s each on 16 vCPUs (AMD EPYC, Intel Xeon).", "HSE06 relaxation in our DFT code (402 atoms): 1,641 s on 60 vCPUs (AMD EPYC).", "HSE06 relaxation in our DFT code, 3 runs (401 atoms): 42 to 103 s each on one H100."]}